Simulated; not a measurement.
{"formula": "MgZr2Pt2", "space_group": "P4/mbm", "property": "relaxed structure and formation energy", "method": {"name": "r²SCAN", "program": "dft", "known_error": "On alloys and other crystals with few anions or none in our tests, it missed measured formation enthalpies by 0.05 eV per atom and volumes by 1.5% on average. Its competing phases and elements may have used any of our builds. Put on one zero, their energies agreed within 0.13 meV per atom in nine of ten, but about one magnetic run in fifty ended in another state."}, "notes": ["A learned potential took the relaxation's first steps, and DFT finished it. No distortion of lower symmetry was looked for, except any that an order of spins or orbitals brings, so the crystal may be unstable against one.", "The values with spin–orbit coupling rest on a further run, with no atom moved. All the others leave it out.", "The hull is built from a list of measured and predicted phases of these elements, in the same method. Most of those were relaxed by a learned potential and then loosely by DFT, which in a few left the potential's cell as it was.", "In our tests the cohesive energies of 22 transition metals missed by 0.4 eV per atom on average, and a compound carries its elements' errors in proportion.", "The states at the Fermi level are averaged over about 0.1 eV.", "The formation energy is relative to hcp Mg, ω-Zr (lower in r²SCAN than its usual form) and fcc Pt.", "Our list of phases has no other structure of this formula, so none was compared."], "values": {"formation_energy_eV_per_atom": -0.979, "energy_above_hull_meV_per_atom": 22, "cohesive_energy_eV_per_atom": 5.87, "band_gap_eV": 0.0, "states_at_fermi_level_per_eV_per_atom": 0.59, "unenhanced_sommerfeld_coefficient_mJ_per_K2_per_mol_of_atoms": 1.4, "density_g_per_cm3": 10.21, "volume_Å3_per_atom": 19.42, "magnetic_order": "none", "formation_energy_with_spin_orbit_eV_per_atom": -0.969, "band_gap_with_spin_orbit_eV": 0.0, "states_at_fermi_level_with_spin_orbit_per_eV_per_atom": 0.59, "dimensions_of_bonding": 3, "is_polar": false, "nearest_neighbours_Å": {"Zr–Pt": 2.73, "Mg–Pt": 2.96}, "neighbours": {"Mg": "4 Pt at 2.96 Å, 8 Zr at 3.29 Å and 2 Mg at 3.37 Å", "Zr": "6 Pt (2 at 2.73 and 4 at 2.85 Å), 4 Mg at 3.29 Å and 3 Zr (2 at 3.37 and 1 at 3.59 Å)", "Pt": "6 Zr (2 at 2.73 and 4 at 2.85 Å), 1 Pt at 2.85 Å and 2 Mg at 2.96 Å"}, "lowest_mixture_of_other_formulas": [{"formula": "MgZrPt", "space_group": "Pnma", "share_of_atoms": 0.6, "formation_energy_eV_per_atom": -0.863, "structure_is_by_analogy": true}, {"formula": "ZrPt", "space_group": "Cmcm", "share_of_atoms": 0.4, "formation_energy_eV_per_atom": -1.207, "structure_is_from": "the Materials Project"}], "energy_above_that_mixture_meV_per_atom": 22}, "structure": {"cell": {"a": 7.591, "c": 3.371}, "sites": [["Mg", "2a", 0, 0, 0], ["Zr", "4h", 0.1674, 0.6674, 0.5], ["Pt", "4g", 0.3673, 0.8673, 0]], "relaxed_in": "r²SCAN", "before_relaxation": {"source": "a calculated one from the Alexandria database", "space_group": "P4/mbm", "cell": {"a": 7.64, "c": 3.38}, "sites": [["Mg", "2a", 0, 0, 0], ["Zr", "4h", 0.1676, 0.6676, 0.5], ["Pt", "4g", 0.3677, 0.8677, 0]]}}, "notes_on_the_results": {"notes": ["The relaxed crystal is itself among the listed phases, one from OQMD.", "No lower state came from starting with parallel or opposed spins."]}, "run_times": {"relaxation_and_ground_state": ["The learned potential PET-MAD, first guess at the structure, which DFT may not use (10 atoms): 12 s on 4 vCPUs (AMD EPYC).", "r²SCAN single point, 8 runs (10 atoms): from 10 s (192 k-points, light settings) to 33 s (192 k-points, spin-polarised, light settings) on 4 vCPUs (AMD EPYC), summing to 2.4 min.", "r²SCAN single point, 3 runs (20 atoms, 96 k-points, spin-polarised, light settings): 13 to 18 s each on 16 vCPUs (AMD EPYC), summing to 47 s.", "r²SCAN relaxation (10 atoms, 192 k-points, 5 steps): 17 s on 4 vCPUs (AMD EPYC).", "r²SCAN single point with band energies (10 atoms, 216 k-points, bands at 138 k-points): 9 s on 16 vCPUs (AMD EPYC).", "r²SCAN single point with density of states (10 atoms, 108 k-points, 864-point k-mesh for the density of states): 19 s on 4 vCPUs (AMD EPYC).", "r²SCAN+SOC single point with density of states (10 atoms, 108 k-points, 864-point k-mesh for the density of states): 24 s on 16 vCPUs (AMD EPYC).", "Together these used 34 vCPU-minutes."]}}